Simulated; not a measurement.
{"formula": "BiAlF6", "space_group": "R-3", "property": "large polarons", "method": {"name": "r²SCAN, by Fröhlich's model and Feynman's solution of it, from the band masses, the Born charges and the vibrations at Γ", "program": "dft", "known_error": "In our tests on six simple semiconductors and halides, the electrons' coupling lay within 20% of the value that follows from measurements in five (listed by Devreese, arXiv:cond-mat/0004497) and was half of it in CuCl (whose measured phonon we took from memory), and holes, edges of d or f bands and compounds of Pb, Bi or Po weren't tested."}, "notes": ["Spin–orbit coupling is left out. Where an edge is made of the levels of Bi, other than s levels, it can change that carrier's mass severalfold, and the other values change with the mass.", "Masses are in electron masses, at the polar phonons' energy from each band edge, and α is the Fröhlich coupling. The model leaves out short-range forces, which can trap a carrier whatever its α.", "Here k is in the reciprocal vectors of the cell that is given.", "The remaining notes are on the crystal's structure and ground state.", "Without spin–orbit coupling, the gap in r²SCAN of a compound of Pb, Bi or Po can be far wider than the real one, as it is in PbTe and Bi₂Te₃.", "With spin–orbit coupling a gap in r²SCAN is usually too narrow, so it needn't be nearer the real one than the gap without."], "caution": "Some of these results are doubtful; see the notes after them.", "values": {"electron_frohlich_coupling": 5.01, "electron_polaron_binding_meV": 288, "electron_polaron_mass_m_e": 4.0, "hole_frohlich_coupling": 15.1, "hole_polaron_binding_meV": null, "hole_polaron_mass_m_e": null, "mean_longitudinal_polar_phonon_meV": 53}, "structure": {"cell": {"a": 5.199, "c": 14.19}, "sites": [["Bi", "3a", 0, 0, 0], ["Al", "3b", 0, 0, 0.5], ["F", "18f", 0.0044, 0.2856, 0.5739]], "relaxed_in": "r²SCAN", "starting_structure": "a calculated one from the Alexandria database"}, "ground_state": {"method": "r²SCAN", "program": "dft", "energy_above_hull_meV_per_atom": 52, "magnetic_order": "none"}, "notes_on_the_results": {"notes": ["ε∞ is 2.41 and ε₀ is 8.98, and 1/ε∞ − 1/ε₀, as a mean over directions, is 0.303. The longitudinal polar modes that screen most lie between 20 and 85 meV. One mean stands for them only roughly.", "Electrons, at the zone-boundary point k = (0, 0, 1.5): the conductivity mass is 0.98, and α uses ⟨√m⟩² = 0.99. Summed over the polar modes, α is 5.01, and with a mean phonon of 53 meV the length √(ħ/2mω) is 8.5 Å. The polaron is bound by 288 meV, and its mass is 4.0. Another valley at a point near k = (0.5, 0, 0.5), 0.15 eV further from the gap, is left out.", "Holes, at the zone-boundary point k = (0, 0, 1.5): the conductivity mass is 7.4, and α uses ⟨√m⟩² = 8.9. Summed over the polar modes, α is 15.06, and with a mean phonon of 53 meV the length √(ħ/2mω) is 2.8 Å. The polaron is bound by 1430 meV, and its mass is 19000. With the band's anisotropy, the coupling is taken to add to the polaron's mass as α = 19.47 would in a round band. By direction and band, the masses run from about 3.0 to 17 or more, so one mass stands for them only roughly. The polaron's binding and mass count as no value, since so strongly coupled a carrier may well trap itself and hop, which a large polaron's model doesn't describe."]}, "run_times": {"this_property": ["r²SCAN DFPT Γ-point phonons, permittivity and Born charges with their ground state (8 atoms, 98 k-points, further k-points of its own for the field's response): 15 s on 16 vCPUs (Intel Xeon).", "r²SCAN single point with band energies, 4 runs (8 atoms, 98 k-points): from 4 s (bands at 22 k-points) to 16 s (bands at 77 k-points) on 4 vCPUs (Intel Xeon), summing to 30 s.", "Together these used 6.0 vCPU-minutes."]}}